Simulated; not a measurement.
{"material": "amorphous SiO₂/largely crystalline HfO₂ with an oxide layer of Al", "family": "dipole layers between amorphous silica and largely crystalline hafnia", "design": {"dopant": "Al", "codopant": null, "share": 50}, "added_cations_1e14_per_cm2": {"Al": 7.26}, "method": "Learned potentials made this structure. NEP89 quenched the two films, and PET-MAD relaxed them, and then, with every mass set to 25 u, melted the middle of the stack at 5000 K, held it at 3200 K for 4.5 ps, cooled it to 1400 K in 9 ps and then to 100 K, and relaxed it. r²SCAN at 500 eV (PAW, Γ point, dipole correction) then relaxed it for up to 12 steps, towards 0.12 eV/Å. Atoms tagged 0 stayed where the potentials put them, and those tagged 2 moved as one body. The undoped stacks' and crystalline oxides' values were calculated beforehand in the DFT code, with the same PAW files. A threshold shift is the vacuum step of a blank, which is the same stack with a layer of HfO₂, less this stack's.", "check_against_measurements": "This method missed its check: for six elements, differences between mean shifts were 0.32 V off, where 0.25 was allowed and predicting no change gives 0.44. That supports a large change's direction, and not its size. The other quantities are unchecked. Measured with Al alone, in other stacks: +40 mV for each 10¹⁴/cm² (Suarez-Segovia et al., IEEE Electron Device Letters), and +0.12 V for 0.56 nm of its oxide (Zheng et al., IEEE Transactions on Electron Devices, 2022).", "limits": "There is no silicon channel, gate metal or fixed charge, and the layer was put at the interface by hand. The potentials have no explicit long-range electrostatics. PET-MAD's energies favour large dipoles more than r²SCAN's do, so it probably exaggerates differences between layers. The slab's free faces can set its gap. The melt's height is fixed by an assumed volume for each oxide, which the added thickness mostly repeats.", "note": "This is one small glass. Its step scatters from glass to glass by 0.6 to 1.2 V, depending on the layer, so only the mean of many is a prediction. A state's shares are as the DFT code divides it among the atoms, and another division would give other shares.", "zero_of_the_shifts": "The blank only adds HfO₂ to HfO₂, which should shift nothing, yet its vacuum step lies 0.26 ± 0.05 V from that of the stack with no layer, for an unknown cause. So the zero of these shifts is unsure by about that much, and those from the blank were mostly more negative than the measured ones.", "threshold_shift_of_all_cells_V": {"mean": 0.183, "standard_error": 0.08, "cells": 128, "mean_from_the_stack_with_no_layer": 0.448}, "r2SCAN": {"vacuum_step_hafnia_less_silica_eV": -0.799, "slab_gap_eV": 3.612, "highest_filled_state_shares": {"O": 0.95, "Si": 0.0, "Hf": 0.05, "Al": 0.0}, "lowest_empty_state_shares": {"O": 0.51, "Si": 0.47, "Hf": 0.0, "Al": 0.01}, "threshold_shift_V": -0.371, "largest_force_left_eV_per_angstrom": 0.233, "dopants": {"Al": {"effective_coordination_number": 4.22, "oxygen_bond_angstrom": 1.794, "share_of_its_oxygens_on_Si": 0.52, "share_of_its_oxygens_on_Hf": 0.62}}, "Si_O_Si_bridges": 40, "oxygens_on_one_Si": 15, "O_O_bonds": 0}, "structure_from_the_learned_potentials": {"cell_angstrom": [10.5, 10.5, 28.0], "elements": "O O O O O Si Si O O O O O O O Si O O Si O O O Si Si Si Si O O Si O O O Si O Si O O O O O O O Si O O O Si O Si O O Si Si O O Si O Si O O Si Si O O O Si O Si O O Si O Si Hf Hf Hf Hf Hf O O O O Hf O O Hf O Hf Hf Hf O O O O Hf O Hf O O O O O O O O O O O O O O O Hf Hf O Hf O Hf O O O Hf O Hf O O O O Hf O Hf O Hf Hf Hf O O O O O O O O O Hf O Al Al O Al O O O O O Al O O Al O O Al O Al Al", "tags": "11101111001111100001111010001011000001101101100001000001001011000110000121212121212221212211122211122221221121121221221211112211111121221221221111111111111111111111", "positions_angstrom": [[5.776, 10.451, 13.242], [2.434, 8.421, 10.598], [2.226, 4.53, 9.886], [6.349, 4.383, 5.646], [6.978, 9.082, 8.895], [3.033, 7.704, 11.935], [2.176, 4.965, 11.476], [4.461, 8.457, 12.303], [3.03, 7.819, 5.998], [0.044, 4.913, 8.376], [10.296, 0.432, 9.711], [9.238, 0.873, 14.296], [7.744, 1.04, 10.249], [8.129, 6.372, 10.803], [3.851, 0.84, 10.734], [4.617, 9.996, 6.167], [5.6, 1.878, 5.652], [1.66, 4.864, 8.433], [2.139, 3.711, 7.4], [3.303, 6.154, 11.566], [9.522, 7.96, 12.448], [6.592, 5.832, 10.638], [2.508, 9.249, 9.238], [7.954, 4.515, 5.91], [5.776, 9.408, 12.04], [3.749, 8.804, 8.347], [10.024, 2.492, 7.332], [2.183, 3.877, 5.78], [6.211, 4.243, 10.074], [4.959, 3.397, 7.726], [5.257, 10.363, 10.683], [9.888, 2.095, 13.448], [3.728, 3.622, 5.35], [8.817, 10.15, 6.046], [9.662, 0.844, 5.315], [1.021, 2.878, 5.184], [1.15, 9.013, 8.345], [6.685, 4.676, 14.208], [6.142, 6.633, 9.289], [2.187, 6.271, 7.838], [0.769, 5.587, 11.936], [5.896, 5.997, 13.8], [5.723, 0.973, 8.125], [9.437, 8.502, 9.864], [2.81, 0.314, 9.626], [6.803, 7.678, 8.197], [1.872, 5.429, 5.371], [10.202, 9.527, 8.829], [5.679, 7.827, 7.028], [4.454, 2.294, 10.215], [5.149, 3.364, 6.098], [10.038, 2.383, 5.704], [9.385, 9.998, 7.548], [8.171, 4.303, 7.526], [5.798, 0.552, 6.543], [5.941, 6.002, 12.11], [9.48, 3.697, 8.274], [8.848, 3.365, 5.164], [9.777, 1.817, 11.881], [4.233, 8.568, 6.833], [8.587, 7.929, 11.153], [9.27, 3.02, 9.702], [7.244, 10.468, 6.163], [8.555, 5.945, 5.394], [9.135, 7.288, 6.113], [2.609, 3.65, 12.284], [5.295, 3.229, 9.264], [8.223, 7.359, 7.472], [0.26, 7.228, 6.291], [1.817, 6.752, 6.326], [8.934, 8.699, 5.312], [9.274, 1.524, 10.368], [1.049, 1.301, 22.4], [5.105, 4.484, 18.661], [3.643, 3.052, 21.315], [0.163, 8.111, 18.653], [8.892, 6.552, 21.292], [3.398, 3.403, 19.194], [2.527, 4.8, 21.019], [7.552, 7.759, 16.957], [7.772, 4.802, 21.007], [0.414, 5.297, 16.023], [5.014, 3.056, 22.788], [7.456, 10.046, 22.825], [6.308, 1.3, 22.411], [9.56, 9.924, 19.109], [3.644, 6.553, 21.312], [8.691, 4.919, 18.358], [8.89, 10.051, 21.291], [2.201, 3.049, 22.836], [6.711, 5.684, 18.494], [8.842, 6.796, 19.213], [4.389, 5.935, 14.418], [6.309, 4.801, 22.408], [10.258, 3.051, 22.767], [1.053, 4.799, 22.402], [6.868, 2.278, 15.469], [3.931, 2.17, 14.563], [2.288, 5.809, 16.836], [5.054, 1.308, 20.83], [5.054, 8.302, 20.828], [7.457, 6.552, 22.823], [2.199, 6.552, 22.828], [5.145, 8.284, 17.457], [7.773, 8.301, 21.004], [10.301, 1.305, 20.81], [0.279, 4.477, 17.873], [8.91, 3.061, 19.166], [10.301, 8.305, 20.812], [3.818, 6.098, 19.108], [4.788, 0.966, 16.915], [6.31, 8.299, 22.407], [8.91, 7.9, 15.47], [7.457, 3.053, 22.825], [1.053, 8.302, 22.399], [3.888, 10.266, 19.099], [3.642, 10.055, 21.311], [5.013, 10.055, 22.783], [4.581, 4.072, 16.579], [2.198, 10.052, 22.832], [6.707, 7.929, 18.73], [8.688, 4.643, 16.363], [3.484, 9.605, 17.199], [6.159, 2.795, 18.561], [10.26, 6.553, 22.766], [5.013, 6.553, 22.788], [1.757, 8.91, 17.784], [5.567, 0.91, 18.84], [10.099, 6.968, 16.966], [3.909, 0.16, 14.079], [1.01, 1.301, 17.526], [2.062, 5.088, 18.825], [8.89, 3.052, 21.292], [9.899, 1.318, 18.601], [2.525, 1.304, 21.017], [10.301, 4.8, 20.814], [10.197, 9.29, 15.701], [2.528, 8.305, 21.018], [5.051, 4.806, 20.829], [1.173, 6.66, 19.454], [10.257, 10.057, 22.765], [7.772, 1.301, 21.013], [2.403, 0.001, 15.486], [0.484, 0.565, 15.749], [7.172, 8.744, 11.57], [2.426, 2.985, 13.849], [6.07, 8.472, 15.803], [7.382, 9.647, 15.428], [7.865, 3.788, 15.036], [2.016, 4.289, 14.955], [6.827, 9.922, 18.919], [0.959, 1.925, 14.034], [9.271, 3.452, 14.029], [9.04, 1.149, 16.813], [3.458, 5.144, 15.653], [6.646, 7.306, 14.492], [1.921, 7.862, 13.083], [6.567, 0.12, 9.411], [3.286, 0.737, 12.216], [10.174, 6.489, 14.503], [7.914, 0.782, 15.503], [4.506, 9.182, 15.296], [0.388, 6.966, 12.936], [5.103, 2.456, 15.972]]}, "structure_after_r2SCAN": {"cell_angstrom": [10.5, 10.5, 28.0], "elements": "O O O O O Si Si O O O O O O O Si O O Si O O O Si Si Si Si O O Si O O O Si O Si O O O O O O O Si O O O Si O Si O O Si Si O O Si O Si O O Si Si O O O Si O Si O O Si O Si Hf Hf Hf Hf Hf O O O O Hf O O Hf O Hf Hf Hf O O O O Hf O Hf O O O O O O O O O O O O O O O Hf Hf O Hf O Hf O O O Hf O Hf O O O O Hf O Hf O Hf Hf Hf O O O O O O O O O Hf O Al Al O Al O O O O O Al O O Al O O Al O Al Al", "tags": "11101111001111100001111010001011000001101101100001000001001011000110000121212121212221212211122211122221221121121221221211112211111121221221221111111111111111111111", "positions_angstrom": [[6.035, 10.082, 13.167], [2.457, 8.084, 10.505], [2.348, 4.384, 9.769], [6.349, 4.383, 5.646], [6.978, 9.085, 8.87], [3.14, 7.403, 11.836], [2.365, 4.658, 11.376], [4.558, 8.198, 12.119], [3.03, 7.819, 5.998], [0.044, 4.913, 8.376], [10.298, 0.42, 9.698], [9.465, 0.44, 13.974], [7.76, 1.014, 10.245], [8.287, 6.146, 10.546], [3.949, 0.718, 10.88], [4.617, 9.996, 6.167], [5.6, 1.878, 5.652], [1.66, 4.864, 8.433], [2.139, 3.711, 7.4], [3.474, 5.858, 11.51], [9.634, 7.601, 12.327], [6.745, 5.597, 10.44], [2.504, 9.123, 9.293], [7.954, 4.515, 5.91], [5.89, 9.109, 11.928], [3.749, 8.804, 8.347], [10.024, 2.492, 7.332], [2.183, 3.877, 5.78], [6.37, 4.032, 9.892], [4.959, 3.397, 7.726], [5.325, 10.211, 10.702], [10.216, 1.732, 13.351], [3.728, 3.622, 5.35], [8.817, 10.15, 6.046], [9.662, 0.844, 5.315], [1.021, 2.878, 5.184], [1.15, 9.013, 8.345], [7.033, 4.128, 13.765], [6.198, 6.547, 9.225], [2.187, 6.271, 7.838], [0.928, 5.228, 11.789], [6.165, 5.459, 13.562], [5.723, 0.973, 8.125], [9.488, 8.437, 9.817], [2.805, 0.123, 9.908], [6.803, 7.678, 8.197], [1.872, 5.429, 5.371], [10.202, 9.527, 8.829], [5.679, 7.827, 7.028], [4.573, 2.1, 10.207], [5.149, 3.364, 6.098], [10.038, 2.383, 5.704], [9.385, 9.998, 7.548], [8.171, 4.303, 7.526], [5.798, 0.552, 6.543], [6.139, 5.709, 11.921], [9.48, 3.697, 8.274], [8.848, 3.365, 5.164], [9.881, 1.839, 11.809], [4.233, 8.568, 6.833], [8.696, 7.677, 11.036], [9.248, 3.007, 9.684], [7.244, 10.468, 6.163], [8.555, 5.945, 5.394], [9.135, 7.288, 6.113], [2.82, 3.27, 12.025], [5.404, 2.978, 9.183], [8.223, 7.359, 7.472], [0.26, 7.228, 6.291], [1.817, 6.752, 6.326], [8.934, 8.699, 5.312], [9.287, 1.519, 10.343], [1.322, 0.591, 22.038], [5.31, 3.944, 18.325], [3.917, 2.341, 20.953], [0.367, 7.372, 18.312], [9.165, 5.841, 20.93], [3.692, 2.696, 18.842], [2.8, 4.09, 20.658], [7.816, 7.235, 16.751], [8.045, 4.092, 20.646], [0.567, 4.599, 15.6], [5.287, 2.345, 22.427], [7.73, 9.335, 22.463], [6.582, 0.589, 22.05], [9.772, 9.188, 18.751], [3.918, 5.843, 20.951], [8.924, 4.233, 18.087], [9.163, 9.341, 20.929], [2.474, 2.338, 22.474], [6.941, 5.092, 18.319], [9.152, 6.086, 18.884], [4.667, 5.367, 14.165], [6.582, 4.091, 22.047], [10.532, 2.34, 22.405], [1.326, 4.088, 22.04], [7.167, 1.762, 15.164], [4.249, 1.87, 14.566], [2.436, 5.147, 16.506], [5.327, 0.597, 20.468], [5.327, 7.591, 20.466], [7.731, 5.841, 22.461], [2.472, 5.841, 22.467], [5.375, 7.566, 17.216], [8.046, 7.59, 20.642], [10.574, 0.594, 20.448], [0.441, 3.777, 17.471], [9.092, 2.331, 18.818], [10.575, 7.595, 20.45], [4.013, 5.423, 18.749], [5.083, 0.233, 16.364], [6.583, 7.588, 22.045], [9.102, 7.292, 15.188], [7.73, 2.342, 22.463], [1.326, 7.592, 22.038], [4.09, 9.616, 18.696], [3.915, 9.344, 20.95], [5.286, 9.344, 22.422], [4.846, 3.694, 16.325], [2.471, 9.342, 22.471], [6.933, 7.28, 18.477], [8.686, 4.197, 16.151], [3.662, 8.802, 16.88], [6.225, 2.116, 17.775], [10.533, 5.842, 22.404], [5.286, 5.842, 22.426], [1.964, 8.125, 17.429], [5.721, 0.24, 18.425], [10.338, 6.336, 16.602], [4.365, -0.165, 14.286], [1.236, 0.568, 17.249], [2.226, 4.376, 18.44], [9.163, 2.342, 20.93], [10.104, 0.589, 18.261], [2.799, 0.593, 20.655], [10.574, 4.089, 20.452], [10.426, 8.688, 15.238], [2.801, 7.595, 20.657], [5.325, 4.096, 20.467], [1.415, 5.931, 19.12], [10.53, 9.347, 22.404], [8.046, 0.59, 20.652], [2.649, -0.624, 15.261], [0.726, -0.067, 15.414], [7.267, 8.44, 11.437], [2.812, 2.36, 13.505], [6.332, 7.867, 15.598], [7.606, 9.074, 15.148], [8.091, 3.282, 14.79], [2.237, 3.719, 14.572], [7.003, 9.331, 18.621], [1.261, 1.366, 13.79], [9.78, 3.039, 14.204], [9.28, 0.472, 16.477], [3.65, 4.558, 15.321], [6.954, 6.69, 14.339], [2.024, 7.509, 12.979], [6.574, 0.095, 9.437], [3.546, 0.727, 12.431], [10.285, 5.889, 14.195], [8.134, 0.215, 15.16], [4.751, 8.487, 15.049], [0.524, 6.6, 12.756], [5.499, 2.021, 15.984]]}, "run_times": ["melt and quench of 2 cells with the learned potential PET-MAD, 64 runs (164 atoms): 2,243 to 5,578 s each on 4 vCPUs (AMD EPYC, Intel Xeon).", "r²SCAN relaxation, 128 runs (164 atoms): 92 to 671 s each on 16 vCPUs (AMD EPYC, Intel Xeon).", "HSE06 single point, 4 runs (164 atoms): 344 to 856 s each on 16 vCPUs (AMD EPYC, Intel Xeon)."]}